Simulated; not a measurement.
{"property": "adsorption energy", "adsorbate": "CO", "adsorbate_name": "carbon monoxide", "adsorbate_formula": "CO", "surface": "bare Pd(111)", "series": ["Adsorption of light diatomic gases on bare Pd(111), changing the molecule", "Adsorption of CO on the close-packed faces of bare metals, changing the metal"], "definition": "The energy of the slab with one adsorbate, less those of the relaxed clean slab and the free adsorbate, so that a negative one means binding. It has no zero-point, thermal or spin–orbit term.", "method": "Plane-wave PAW DFT, with a dipole correction and Gaussian smearing of 0.2 eV, extrapolated to none. r²SCAN+rVV10 relaxed the slabs at a cutoff of 570 eV with a shifted 2×2 mesh, and their energies are single points with a shifted 3×3 mesh. rev-vdW-DF2, vdW-DF2 and RPBE each relaxed the lowest structure and its references again, with no search of its own (so a looser form may be lower in it) and with the slab scaled to its own lattice, at 510 eV (570 for vdW-DF2). The free adsorbate is in a box, at Γ with 0.01 eV of smearing. The DFT code's cutoffs are the middle of a smooth edge, and its single points have its search for lower electronic states. The slab's runs have no spin, though r²SCAN+rVV10 would lower the clean one's free energy at this smearing by 0.43 eV by making it magnetic, which is probably an artefact.", "slab": "The slab was cut from the bulk crystal, with 4 atomic layers. The lowest 2 are held at the bulk's places. Its cell has 64 Pd, and one adsorbate on one side, which is 0.95 per nm².", "search": "The learned potential PET-MAD with D3 and another learned potential proposed poses from 208 starts and 24 further moves. DFT took a few steps in 10 trials, and went on to relax 2. The search was for the whole molecule, and didn't look for its reactions, whose products may lie much lower. Starts were put in contact, so a barrier may lie between the gas and a structure here.", "known_errors": "Against 21 measured energies of atoms, CH₃, CO and NO on late transition metals, most at a higher coverage than ours, r²SCAN+rVV10 failed our check. It missed them by 0.55 eV on average (23% of their mean), always binding too strongly, and changes between like cases by 0.14 eV (38%). The other methods' errors in the energies were 20% in rev-vdW-DF2, 8% in vdW-DF2 and 8% in RPBE. For CO and NO alone r²SCAN+rVV10's error was 51%, and it put CO on another site on 4 of 5 metals where it is measured on top. Against the RPA on its own structures, on Cu, Ru, Mo and TiN, r²SCAN+rVV10 bound molecules more strongly by 0.42 eV on average (44%, in 38 cases), and atoms and radicals by 0.45 eV (12%, in 17). rev-vdW-DF2 did so by 21% and 13%. In 70 random cases, two searches that were at least as thorough as this one differed by over 0.05 eV in five (by up to 1.2 eV, or about 50%), and in a sixth only one of them found a minimum with the molecule whole. So a lower structure is missed in a few per cent or more. In 25 cases, 1.3 to 2 times the area moved the energy by 0.02 eV on average (1%), and 0.19 at most. On ten metallic faces two more held layers moved CO's and O's energies by 0.06 eV on average (2%), and by 0.13 at most.", "adsorption_energy_eV": {"r²SCAN+rVV10": -2.35, "rev-vdW-DF2": -2.12, "vdW-DF2": -1.38, "RPBE": -1.65}, "agreement": "The 4 functionals agree on the sign. They span 0.97 eV, or 41% of r²SCAN+rVV10's value.", "log10_of_the_desorption_rate_per_s": {"about": "Only an estimate, which takes the binding energy for the barrier. Its prefactor of 1e15 per second is assumed, and could be off by two or three powers of ten. Each 0.1 eV of error in the energy is about another, and r²SCAN+rVV10 mostly binds too strongly, so the true rate is probably higher, and may lie outside the range. A reaction may come first.", "150 °C": {"r²SCAN+rVV10": -13, "range_over_the_functionals": [-13, -1]}, "300 °C": {"r²SCAN+rVV10": -6, "range_over_the_functionals": [-6, 3]}}, "in_r²SCAN+rVV10": {"geometry": {"about": "A bond here is a distance within 0.4 Å of the sum of two covalent radii, or 0.3 Å with H.", "binding": "Its C is bonded to 3 Pd of the surface, in a hollow with no atom of the next layer beneath it.", "bonds_to_the_surface": {"adsorbate C to surface Pd": {"ang": [2.05, 2.05, 2.05], "bond_index_ICOBI": [0.47, 0.47, 0.47]}}, "height_of_its_lowest_C_over_the_outermost_Pd_ang": 1.33, "its_most_changed_bonds_free_and_adsorbed_ang": {"C–O": [[1.126, 1.176]]}, "largest_move_in_the_slab_but_for_H_ang": {"Pd": 0.09}, "shortest_distance_to_its_periodic_images_ang": 11.0}, "parts_of_the_energy_eV": {"straining_the_slab": 0.05, "straining_the_adsorbate": 0.14, "joining_the_two_in_those_shapes": -2.54}, "rVV10's_term_within_the_whole_eV": -0.17, "bader_charges_e": {"net_on_the_adsorbate's_atoms": -0.23, "at_its_closest_bonds_before_and_after": {"adsorbate C": [1.21, 0.89], "surface Pd": [-0.03, 0.07]}}, "dipole_of_the_free_adsorbate_debye": 0.18, "work_function_clean_and_covered_eV": [5.33, 5.61], "d_band_centre_of_the_clean_site_from_the_fermi_level_eV": {"Pd": -1.82}, "vibrations": {"about": "Harmonic and unscaled. The slab is fixed. Modes against the surface are rough, and those under 100 cm⁻¹ aren't listed.", "free_per_cm": [2196], "adsorbed_per_cm": [1816, 349, 346, 328, 158, 157], "change_of_zero_point_energy_on_adsorption_eV": 0.06}, "other_relaxed_structures": [{"binding": "Its C is bonded to 3 Pd of the surface, in a hollow with an atom of the next layer beneath it.", "closest_bonds": ["adsorbate C to surface Pd, 2.05 Å", "adsorbate C to surface Pd, 2.05 Å"], "energy_from_the_same_zero_eV": -2.31}], "structure": {"about": "In Å, from the slab's nearest atom, with z along the outward normal.", "cell_ang": [[11.004, 0.0, 0.0], [-5.502, 9.529, 0.0], [0.0, 0.0, 24.0]], "adsorbate": ["C -1.40 -0.80 1.27", "O -1.40 -0.79 2.44"], "nearest_atoms_of_the_slab": ["Pd 0.00 0.00 0.00", "Pd -1.39 -2.41 0.01", "Pd -2.79 0.00 0.00", "Pd -1.40 2.41 -0.08", "Pd -4.18 -2.41 -0.08", "Pd 1.39 -2.41 -0.07", "Pd -1.40 0.79 -2.32", "Pd -2.77 -1.59 -2.31", "Pd -0.02 -1.59 -2.32", "Pd -4.15 2.37 -0.08"]}}, "as_the_other_functionals_relaxed_it": {"rev-vdW-DF2": {"lattice_longer_by_percent": 0.6, "bond_from_its_C_to_Pd_ang": 2.06}, "vdW-DF2": {"lattice_longer_by_percent": 5.1, "bond_from_its_C_to_Pd_ang": 2.13}, "RPBE": {"lattice_longer_by_percent": 2.3, "bond_from_its_C_to_Pd_ang": 2.07}}, "orbital_levels_from_the_vacuum_eV": {"about": "An empty level within 1.2 eV of the vacuum is left out.", "r²SCAN+rVV10": {"free_adsorbate": {"highest_filled": -9.43, "lowest_empty": -1.61}}}, "runs_below": "They are those on the slab with its adsorbate, and any that ran out of memory. The references' had like inputs, and are left out with their warnings. The first steps were stopped after six on purpose, which the DFT code can call a failure.", "run_times": ["relaxations with a learned potential, and not DFT (66 atoms): 17 s on one shared H100.", "search for poses with the learned potential PET-MAD-S 1.6.0 and D3 (66 atoms): 401 s on 16 vCPUs (AMD EPYC).", "r²SCAN+rVV10 first steps from several poses in the DFT code, 3 runs (66 atoms): 346 to 703 s each on 8 vCPUs (AMD EPYC).", "r²SCAN+rVV10 forces at displaced structures, for vibrations, in the DFT code (66 atoms): 649 s on 8 vCPUs (AMD EPYC).", "r²SCAN+rVV10 single point, 2 runs (66 atoms): 405 to 494 s each on 8 vCPUs (AMD EPYC).", "rev-vdW-DF2 relaxation (66 atoms): 64 s on 8 vCPUs (AMD EPYC).", "rev-vdW-DF2 single point (66 atoms): 74 s on 8 vCPUs (AMD EPYC).", "vdW-DF2 relaxation (66 atoms): 93 s on 8 vCPUs (AMD EPYC).", "vdW-DF2 single point (66 atoms): 103 s on 8 vCPUs (AMD EPYC).", "RPBE relaxation (66 atoms): 55 s on 8 vCPUs (AMD EPYC).", "RPBE single point (66 atoms): 145 s on 8 vCPUs (Intel Xeon)."]}